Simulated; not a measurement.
{"formula": "CoMnCrO4", "space_group": "P4_122", "property": "electric field gradients and quadrupole couplings", "method": {"name": "r²SCAN+U (U = 2.3 eV on Co, 1.7 eV on Mn and 1 eV on Cr)", "program": "dft", "known_error": "In our tests on 74 crystals, none a known magnet or with a U, 83 quadrupole couplings lay typically 10% from the measured ones, but small ones can be far off, and in four salts with nearly degenerate d orbitals Fe's Mössbauer splittings were mostly 1.6 to 3 times too large."}, "notes": ["The gradients are for atoms at rest. Vzz is the tensor's principal value of largest size. A coupling is the size of eQVzz/h, for the isotope's tabulated quadrupole moment Q (Stone, IAEA, INDC(NDS)-0833, 2021). A site's number counts its element's sites in the structure's order.", "The gradients are those of the magnetic state, whose order, uneven filling of the orbitals or slight distortion can give a site a gradient or an asymmetry that the structure's symmetry forbids. Where it makes a site's atoms differ, the largest is given. An NQR line leaves out the hyperfine field of that order, which would split it.", "The remaining notes are on the crystal's structure and ground state.", "In our tests on oxides, the gap in r²SCAN with a U missed measured ones by 0.5 eV on average, and was about as often too wide as too narrow.", "r²SCAN+U can choose the wrong magnetic order, or give one to a crystal that really has none."], "caution": "The crystal's structure or ground state is in some doubt; see the notes after the results.", "structure": {"cell": {"a": 5.831, "c": 8.71}, "sites": [["Co", "4c", 0.2479, 0.2479, 0.375], ["Mn", "4a", 0, 0.252, 0], ["Cr", "4b", 0.5, 0.2507, 0], ["O", "8d", 0.0291, 0.247, 0.7519], ["O", "8d", 0.2476, 0.4813, 0.9826]], "relaxed_in": "r²SCAN+U (U = 2.3 eV on Co, 1.7 eV on Mn and 1 eV on Cr)", "starting_structure": "a calculated one from the Open Quantum Materials Database"}, "values": {"sites": {"Co": {"Vzz_1e21_V_per_m2": -1.76, "asymmetry": 0.52, "Vzz_axis": "at 37° to its shortest bond (to O)", "isotope": "59Co", "quadrupole_coupling_size_MHz": 17.9, "highest_NQR_line_MHz": 3.72}, "Mn": {"Vzz_1e21_V_per_m2": -5.25, "asymmetry": 0.37, "isotope": "55Mn", "quadrupole_coupling_size_MHz": 41.9, "highest_NQR_line_MHz": 12.2}, "Cr": {"Vzz_1e21_V_per_m2": 2.77, "asymmetry": 0.74, "isotope": "53Cr", "quadrupole_coupling_size_MHz": 10.1, "highest_NQR_line_MHz": 5.47}, "O1": {"Vzz_1e21_V_per_m2": -3.69, "asymmetry": 0.68, "isotope": "17O", "quadrupole_coupling_size_MHz": 2.29, "highest_NQR_line_MHz": 0.637}, "O2": {"Vzz_1e21_V_per_m2": -1.84, "asymmetry": 0.63, "isotope": "17O", "quadrupole_coupling_size_MHz": 1.14, "highest_NQR_line_MHz": 0.32}}}, "ground_state": {"method": "r²SCAN+U", "program": "dft", "energy_above_hull_meV_per_atom": 18, "magnetic_order": "ferrimagnetic"}, "notes_on_the_results": {"notes": ["By Löwdin's projections, Co's d orbitals hold 7.25 electrons, and dxy + dx²−y² − (dxz + dyz)/2 − dz² is −0.03, with z along the axis of Vzz. These counts move charge from anions to cations, so they compare only between sites with like neighbours, and to about 0.03 electron. A positive imbalance makes Vzz more positive, but uneven p orbitals, which aren't counted, often outweigh it.", "The remaining notes are on the crystal's structure and ground state.", "The electrons with a U may settle in several states, and this is the lowest that a search found in this cell."]}, "run_times": {"this_property": ["r²SCAN+U single point with electric field gradients (28 atoms, 150 k-points, spin-polarised): 81 s on 16 vCPUs (AMD EPYC).", "r²SCAN+U single point (28 atoms, 150 k-points, spin-polarised): 82 s on 16 vCPUs (AMD EPYC).", "Together these used 43 vCPU-minutes."]}}